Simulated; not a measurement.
{"fragment": "H2O", "formula": "H2O", "face": "W(110)", "about": "Part of a network of reactions for the thermal atomic layer deposition of W on itself. The slab was cut from the crystal at rev-vdW-DF2's lattice (a = 3.172 Å), and is 6.7 Å thick, with its lowest 50% of atoms held. In rev-vdW-DF2's tests of this slab with Cl, CO and an adatom, a finer k-mesh than the energies' moved an energy of adsorption by up to 0.04 eV (2.1%), a wider cell (where the site was the same) by 0.010 eV (0.5%), and more held layers by 0.02 eV (0.8%), where the percentages are of those energies' mean size.", "method": "Plane-wave PAW DFT. rev-vdW-DF2 made the structures and vibrations, from starts that learned potentials proposed, and r²SCAN+rVV10, optB88-vdW and RPBE are single points on those structures. optB88-vdW is close kin to rev-vdW-DF2, so their agreement shows little, and RPBE has no dispersion, so it binds large fragments too weakly. A star marks what is adsorbed. Each fragment is alone in its cell on a clean face, where a film that grows is crowded and rough. Energies are electronic, with no zero-point energy unless they say so. The slab is W64, with its lowest 32 atoms held, in a cell of 1.14 nm² by 22.5 Å, with a dipole correction. Its k-mesh is 3×3 for structures and 3×3 for energies, which are extrapolated from a Gaussian smearing of 0.2 eV. Each energy had a search for lower electronic states. rev-vdW-DF2's also tested for a magnet, and the other methods have spin only where it found one. Free molecules and solids were relaxed in rev-vdW-DF2 too, in cells and meshes of their own, and each method has one cutoff for them and the slab. Atoms count as bonded within 1.22 times the sum of their covalent radii plus 0.1 Å, and hollows of different stacking aren't told apart. Wavenumbers are with the slab held still, so by the reduced mass the stretch of a bond to one of its atoms is too low, by up to about half where that atom is much the lighter.", "search": "The learned potential PET-MAD relaxed 32 starts, which were made by docking it at random sites. It then tried 16 changes to the lowest. Another learned potential relaxed 96 more starts. DFT relaxed 2 of the proposed structures.", "known_errors": ["Against 9 binding energies of H, O and small molecules on Ru, Rh and Ir, derived from measurements, the mean absolute error was 0.33 eV (29% of the mean size) in rev-vdW-DF2, 0.49 (43%) in r²SCAN+rVV10, 0.33 (29%) in optB88-vdW and 0.29 (25%) in RPBE. In rev-vdW-DF2, all of them were too strong. RPBE's error is mostly that of NH₃ and two alkanes, which it binds too weakly or not at all. In rev-vdW-DF2, 7 differences between them of over 0.2 eV (0.61 on average) were 25% off, and 100% had the right sign. So rev-vdW-DF2 missed our pass mark (0.2 eV and 25%, with differences under 50% off and 85% right in sign). Trends between faces are barely tested. No measured case had a halogen, a precursor or a large ligand, or was on Mo or a compound.", "A random 75 early fragments were searched again, about three times as hard and from another seed. In rev-vdW-DF2 that found a state over 0.1 eV lower (3% of a mean formation energy) in 6 of them, by at most 0.8 eV. The larger ones among them had had about 50 to 65 starts on PET-MAD, where later ones have 112."], "adsorption_energy_eV": {"reaction": "H2O(g) → H2O*", "rev-vdW-DF2": -0.72, "r²SCAN+rVV10": -0.86, "optB88-vdW": -0.72, "RPBE": -0.33, "range": "0.53 eV, 81% of their mean size (0.14 eV without RPBE)", "signs": "agree"}, "desorption": {"about": "Whole, by detailed balance with an ideal gas, assuming that every collision sticks with no barrier, on 15 sites a nm². It may react sooner. The adsorbate's atoms vibrate harmonically on a rigid slab, with imaginary modes and those under 50 cm⁻¹ raised to that, which understates the entropy of what is loosely bound.", "°C": [200, 300, 400], "rev-vdW-DF2_zero_point_change_on_adsorbing_eV": 0.07, "free_energy_of_adsorption_at_10_Pa_eV": {"rev-vdW-DF2": [0.37, 0.58, 0.79], "r²SCAN+rVV10": [0.23, 0.44, 0.66], "optB88-vdW": [0.37, 0.58, 0.79], "RPBE": [0.76, 0.97, 1.18]}, "log10_rate_constant_per_s": {"rev-vdW-DF2": [8.2, 9.3, 10.1], "r²SCAN+rVV10": [6.7, 8.1, 9.1], "optB88-vdW": [8.2, 9.4, 10.1], "RPBE": [12.4, 12.8, 13.1], "range": [5.7, 4.7, 4.0], "range_without_RPBE": [1.5, 1.3, 1.0]}}, "in_rev-vdW-DF2": {"bonded": "O to 1 W", "bonds_to_the_slab_Å": {"O1–W(s)": [2.29]}, "own_bonds_Å": {"O1–H2": 0.98, "O1–H3": 0.98}, "bader_charge_e": -0.01, "bader_charges_e": {"O1": -1.15, "H2": 0.57, "H3": 0.57}, "work_function_eV": {"clean": 5.02, "with_it": 4.51}, "d_band_centre_of_the_bonded_atoms_when_clean_eV": 0.0, "largest_move_of_a_slab_atom_Å": 0.09, "wavenumbers_cm-1": "90 98 150 272 458 556 1516 3499 3601", "poses_and_their_eV_above_it_on_the_structures_mesh": [["O to 1 W", 0.0], ["O to 2 W", 0.19]], "structure_Å": "O1 0.00 0.00 2.37; H2 0.87 0.35 2.67; H3 -0.05 -0.93 2.66; W(s) 0.01 -0.01 0.09"}, "run_times": ["a search for a fragment's poses with the learned potential PET-MAD (67 atoms): 95 s on 16 vCPUs (AMD EPYC).", "relaxations with a learned potential, and not DFT (67 atoms): 5 s on one shared H100.", "rev-vdW-DF2 relaxation of a slab, 3 runs (64 to 67 atoms): 78 to 392 s each on 16 vCPUs (AMD EPYC, Intel Xeon).", "rev-vdW-DF2 single point on a slab, with a search for lower electronic states, 3 runs (64 to 67 atoms): 35 to 513 s each on 16 vCPUs (AMD EPYC, Intel Xeon).", "r²SCAN+rVV10 single point on a slab, with a search for lower electronic states, 2 runs (64 to 67 atoms): 193 to 196 s each on 16 vCPUs (AMD EPYC, Intel Xeon).", "optB88-vdW single point on a slab, with a search for lower electronic states, 2 runs (64 to 67 atoms): 45 to 75 s each on 16 vCPUs (AMD EPYC).", "RPBE single point on a slab, with a search for lower electronic states, 2 runs (64 to 67 atoms): 36 to 44 s each on 16 vCPUs (AMD EPYC).", "rev-vdW-DF2 force constants of an adsorbate by finite differences in the DFT code (67 atoms): 431 s on 16 vCPUs (AMD EPYC)."]}